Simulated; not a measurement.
{"formula": "Nd2Ni2In", "space_group": "P4/mbm", "property": "surface energy and work function", "of": {"face": "(1 0 0)", "termination": "Nd, with Ni at 0.47 Å beneath it as cut"}, "method": {"name": "r²SCAN on a slab", "program": "our DFT code", "known_error": "In our r²SCAN tests, work functions were 0.2 eV too low on average and up to 0.7 (37 faces of 16 crystals), and five elements' mean surface energies within 21% of measurement; compounds' are untested."}, "notes": ["The slab has no spin, so any moment that Ni would take up at the face is left out.", "The surface stress is rough: in our test on one face of a metal, it went from 0.8 to 1.9 N/m with the mesh and the thickness.", "The cut breaks 14.0 Nd–In (3.36 Å), 14.0 Nd–Nd (3.91 Å), 14.0 Nd–Ni (2.90 Å) and 7.0 Ni–In (3.01 Å) bonds per nm², for the two new faces together.", "The slab is bare and stoichiometric. A learned potential (PET-OMat) chose its cut and starting positions, from which r²SCAN relaxed it. A reconstruction may have been missed, and no other thickness was tried.", "The remaining notes are on the crystal's structure and ground state.", "A real form can lie above another if it is made at high pressure or temperature. DFT can also misrank two forms, as r²SCAN puts rutile above anatase, and hcp Co above bcc.", "Nd is calculated as trivalent, with its 4f electrons held in the core, so their moment and levels are left out. Its PAW file is pslibrary's, regenerated with an added f projector that was set by agreement with VASP."], "structure": {"cell": {"a": 7.509, "c": 3.814}, "sites": [["Nd", "4g", 0.1784, 0.6784, 0], ["Ni", "4h", 0.3844, 0.8844, 0.5], ["In", "2b", 0, 0, 0.5]], "relaxed_in": "r²SCAN", "starting_structure": "a calculated one from the Materials Project", "slab": {"atoms": 20, "thickness_A": 15.0, "surface_cell": {"a": 3.81, "b": 7.51, "gamma": 90.0}}}, "values": {"surface_energy_J_per_m2": 1.26, "work_function_eV": 2.79, "tensile_surface_stress_averaged_over_directions_N_per_m": 1.0, "outer_atoms_move_out_from_slab_middle_A": {"Nd": -0.09}}, "ground_state": {"method": "r²SCAN", "program": "our DFT code", "energy_above_hull_meV_per_atom": 25, "magnetic_order_without_4f_moments": "none"}, "notes_on_the_results": {"notes": ["Another cut of this face gives 1.3 J/m².", "The remaining notes are on the crystal's structure and ground state.", "The crystal lies 25 meV per atom above another structure of this formula, one built by analogy with a form of Sm₂Ni₂In, in space group Cmmm."]}, "run_times": {"this_property": ["The learned potential PET-OMat, first guess at the structure, which DFT may not use (10 atoms): 7 s on 4 vCPUs (Intel Xeon).", "The learned potential PET-OMat, screening and relaxations of candidate slabs, 3 runs (at most 112 atoms): from 55 s (1 face) to 3.7 min (11 faces) on 16 vCPUs (AMD EPYC), summing to 5.8 min.", "Our DFT code, r²SCAN relaxation in a fixed cell, 6 runs (cell with vacuum): from 54 s (20 atoms, 50 k-points, 6 steps) to 4.4 min (60 atoms, 20 k-points, 5 steps) on 16 vCPUs (Intel Xeon), summing to 11 min.", "Our DFT code, r²SCAN single point, 9 runs: from 22 s (10 atoms, 1,080 k-points) to 8.8 min (60 atoms, 45 k-points, cell with vacuum) on 16 vCPUs (Intel Xeon), summing to 22 min.", "Our DFT code, r²SCAN single point, 2 runs (10 atoms): 63 s (1,200 k-points) and 3.0 min (1,170 k-points) on 4 vCPUs.", "Together these used 11 vCPU-hours.", "These runs were for 6 cuts of its faces together."]}}